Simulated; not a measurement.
{"formula": "Sc8Te3", "space_group": "C2/m", "property": "relaxed structure and formation energy", "method": {"name": "r²SCAN", "program": "dft", "known_error": "On compounds other than oxides and halides in our tests, it missed measured formation enthalpies by 0.06 eV per atom and volumes by 1.6% on average. Its competing phases and elements may have used any of our builds. Put on one zero, their energies agreed within 0.13 meV per atom in nine of ten, but about one magnetic run in fifty ended in another state."}, "notes": ["The values with spin–orbit coupling rest on a further run, with no atom moved and the spins started along c. All the others leave it out.", "The hull is built from a list of measured and predicted phases of these elements, in the same method. Most of those were relaxed by a learned potential and then loosely by DFT, which in a few left the potential's cell as it was.", "In our tests the cohesive energies of 22 transition metals missed by 0.4 eV per atom on average, and a compound carries its elements' errors in proportion.", "The states at the Fermi level are averaged over about 0.1 eV.", "A label such as Sc1 counts that element's sites, in the structure's order.", "The formation energy is relative to hcp Sc (ferromagnetic in r²SCAN, unlike the real metal; the moments lower that metal by about 40 meV per Sc atom) and trigonal Te.", "Our list of phases has no other structure of this formula, so none was compared."], "caution": "Some of these results are doubtful; see the notes after them.", "structure": {"cell": {"a": 29.044, "b": 3.86, "c": 22.417, "beta": 122.62}, "sites": [["Sc", "4i", 0.0073, 0, 0.4124], ["Sc", "4i", 0.0116, 0, 0.932], ["Sc", "4i", 0.0619, 0, 0.7846], ["Sc", "4i", 0.1509, 0, 0.69], ["Sc", "4i", 0.1676, 0, 0.348], ["Sc", "4i", 0.2017, 0, 0.9709], ["Sc", "4i", 0.2392, 0, 0.5424], ["Sc", "4i", 0.2773, 0, 0.8972], ["Sc", "4i", 0.288, 0, 0.3668], ["Sc", "4i", 0.3023, 0, 0.7453], ["Sc", "4i", 0.3282, 0, 0.1545], ["Sc", "4i", 0.3664, 0, 0.5627], ["Sc", "4i", 0.4077, 0, 0.0888], ["Sc", "4i", 0.426, 0, 0.9312], ["Sc", "4i", 0.4373, 0, 0.4466], ["Sc", "4i", 0.4602, 0, 0.785], ["Te", "4i", 0.0562, 0, 0.3267], ["Te", "4i", 0.1048, 0, 0.1868], ["Te", "4i", 0.1303, 0, 0.5377], ["Te", "4i", 0.1308, 0, 0.0301], ["Te", "4i", 0.2595, 0, 0.2207], ["Te", "4i", 0.4251, 0, 0.3069]], "relaxed_in": "r²SCAN", "before_relaxation": {"source": "a calculated one from the Materials Project", "space_group": "C2/m", "cell": {"a": 29.036, "b": 3.849, "c": 22.427, "beta": 122.65}, "sites": [["Sc", "4i", 0.008, 0, 0.4126], ["Sc", "4i", 0.0119, 0, 0.9329], ["Sc", "4i", 0.0612, 0, 0.7844], ["Sc", "4i", 0.1508, 0, 0.6901], ["Sc", "4i", 0.1675, 0, 0.3479], ["Sc", "4i", 0.2013, 0, 0.9704], ["Sc", "4i", 0.239, 0, 0.542], ["Sc", "4i", 0.2769, 0, 0.8972], ["Sc", "4i", 0.2877, 0, 0.3667], ["Sc", "4i", 0.3026, 0, 0.7459], ["Sc", "4i", 0.3287, 0, 0.1556], ["Sc", "4i", 0.3661, 0, 0.5622], ["Sc", "4i", 0.4083, 0, 0.0894], ["Sc", "4i", 0.4257, 0, 0.931], ["Sc", "4i", 0.4375, 0, 0.4467], ["Sc", "4i", 0.4616, 0, 0.7859], ["Te", "4i", 0.0565, 0, 0.3269], ["Te", "4i", 0.1045, 0, 0.1864], ["Te", "4i", 0.1303, 0, 0.538], ["Te", "4i", 0.1313, 0, 0.0307], ["Te", "4i", 0.2593, 0, 0.2206], ["Te", "4i", 0.4255, 0, 0.3072]]}}, "values": {"formation_energy_eV_per_atom": -0.762, "energy_above_hull_meV_per_atom": 0, "cohesive_energy_eV_per_atom": 4.31, "band_gap_eV": 0.0, "states_at_fermi_level_per_eV_per_atom": 0.69, "unenhanced_sommerfeld_coefficient_mJ_per_K2_per_mol_of_atoms": 1.63, "density_g_per_cm3": 4.66, "volume_Å3_per_atom": 24.06, "magnetic_order": "ferrimagnetic", "kind_of_order_is_decided_in_this_method": false, "net_moment_μB_per_formula_unit": 0.17, "formation_energy_with_spin_orbit_eV_per_atom": -0.756, "band_gap_with_spin_orbit_eV": 0.0, "states_at_fermi_level_with_spin_orbit_per_eV_per_atom": 0.69, "dimensions_of_bonding": 3, "is_polar": false, "nearest_neighbours_Å": {"Sc–Te": 2.91, "Sc–Sc": 3.0}, "neighbours": {"Sc1": "4 Te (1 at 2.94, 2 at 2.99 and 1 at 3.14 Å) and 4 Sc (2 at 3.18 and 2 at 3.29 Å)", "Sc2": "2 Te at 2.94 and 2.97 Å and 9 Sc at 3.14 to 3.46 Å", "Sc3": "3 Te (1 at 2.96 and 2 at 2.98 Å) and 6 Sc (2 at 3.14, 2 at 3.33 and 2 at 3.53 Å)", "Sc4": "5 Te (2 at 2.96, 2 at 2.98 and 1 at 3.13 Å) and 6 Sc (2 at 3.31, 2 at 3.35 and 2 at 3.74 Å)", "Sc5 and Sc11": "2 Te at 3.01 to 3.06 Å and 12 Sc at 3.12 to 3.86 Å", "Sc6": "1 Te at 2.99 Å and 9 Sc at 3.06 to 3.39 Å", "Sc7": "10 Sc at 3.00 to 3.68 Å and 1 Te at 3.11 Å", "Sc8": "4 Te at 2.97 Å and 5 Sc (2 at 3.26, 2 at 3.30 and 1 at 3.39 Å)", "Sc9": "3 Te at 2.91 Å and 9 Sc at 3.13 to 3.70 Å", "Sc10": "4 Te (2 at 2.98 and 2 at 3.00 Å) and 10 Sc (4 at 3.13 to 3.29 and 6 at 3.76 to 3.88 Å)", "Sc12": "4 Te (2 at 2.99 and 2 at 3.01 Å) and 6 Sc at 3.29 to 3.70 Å", "Sc13": "2 Te at 2.98 Å and 8 Sc at 3.14 to 3.34 Å", "Sc14": "4 Te (2 at 2.96 and 2 at 3.00 Å) and 11 Sc (4 at 3.14 to 3.23 and 7 at 3.70 to 3.96 Å)", "Sc15": "3 Te (2 at 2.91 and 1 at 2.95 Å) and 8 Sc at 3.10 to 3.69 Å", "Sc16": "4 Te (2 at 2.99 and 2 at 3.00 Å) and 10 Sc at 3.32 to 3.91 Å", "Te1": "7 Sc at 2.94 to 3.01 Å", "Te2, Te5 and Te6": "8 Sc at 2.91 to 3.06 Å", "Te3": "9 Sc at 2.91 to 3.14 Å", "Te4": "8 Sc at 2.94 to 2.99 Å"}, "lowest_mixture_of_other_formulas": [{"formula": "Sc2Te", "space_group": "Pnma", "share_of_atoms": 0.6, "formation_energy_eV_per_atom": -0.924, "structure_is_from": "the Materials Project"}, {"formula": "Sc9Te2", "space_group": "Cmc2_1", "share_of_atoms": 0.4, "formation_energy_eV_per_atom": -0.506, "structure_is_from": "the Materials Project"}], "energy_above_that_mixture_meV_per_atom": -5}, "notes_on_the_results": {"notes": ["A learned potential took the relaxation's first steps, and DFT finished it. Its relaxation looked for no distortion of lower symmetry, except any that an order of spins or orbitals brings. A separate calculation of its harmonic phonons, in the same method, gave an imaginary mode. That may mean that the crystal would distort at 0 K, but in a metal or a magnet it can also be only an error of that calculation. These values are for the structure as given.", "Through its 1 to 5 Te, each Sc shares a face with 0 to 1 Sc, edges with 0 to 12 Sc, and corners with 7 to 19 Sc (Sc–Te–Sc 64 to 145°).", "The relaxed crystal is itself among the listed phases, one from the Materials Project, and the Materials Project or the COD lists a sample in its space group.", "The magnetic order is undecided, since the lowest states are too close to rank with confidence. DFT often gives a metal weak moments that the real one lacks, so this one's may not be real."]}, "run_times": {"relaxation_and_ground_state": ["The learned potential PET-MAD, first guess at the structure, which DFT may not use (44 atoms): 14 s on 4 vCPUs (AMD EPYC).", "r²SCAN single point, 18 runs: from 27 s (44 atoms, 60 k-points, light settings) to 24 min (88 atoms, 30 k-points, spin-polarised, light settings) on 16 vCPUs, summing to 1.7 h.", "r²SCAN relaxation, 2 runs (44 atoms, 60 k-points, 6 steps): 66 s and 5.5 min (spin-polarised) on 16 vCPUs (AMD EPYC).", "r²SCAN single point with band energies (44 atoms, 90 k-points, bands at 88 k-points, spin-polarised): 6.5 min on 16 vCPUs (AMD EPYC).", "r²SCAN single point with density of states (44 atoms, 40 k-points, 320-point k-mesh for the density of states, spin-polarised): 4.7 min on 16 vCPUs (Intel Xeon).", "r²SCAN+SOC single point with density of states (44 atoms, 40 k-points, 320-point k-mesh for the density of states): 2.8 h on 16 vCPUs (AMD EPYC).", "Together these used 77 vCPU-hours."]}}